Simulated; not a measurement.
{"subject": "Diffusion of Sn along the coincidence interface of Rh(111) with Ta-terminated WC-type TaN(0001)", "series": ["Solutes and the host's own atoms diffusing along the coincidence interface of Rh(111) with Ta-terminated WC-type TaN(0001), in which the moving element changes", "Diffusion of Sn along interfaces of Rh (fcc), in which the liner or cap changes"], "method": "Plane-wave PAW r²SCAN, at a cutoff of 510 eV, with no spin–orbit coupling, zero-point energy, tunnelling or entropy. The periodic cell has 187 sites and one defect, 10.7 Å from its images. Its size is fixed, as are the atoms at its second interface, 13.3 Å away through the Rh and 10.9 Å on the other side. The perfect crystal's cell has 108 sites, and meshes that are about as dense. A learned potential proposed the defect's forms and the hops between them, some of several atoms at once, from 4.5 Å into the Rh, where heights are negative, to 1.0 Å beyond the interface. The guest wasn't tried on the sites of the TaN or inside that, where it may lie lower. An optimiser of ours then relaxed on r²SCAN's forces the forms that might be lowest, and the forms and saddles of the lowest routes, aiming at 0.03 eV/Å, on 4 k-points and with a Gaussian smearing of 0.25 eV. Those runs had no spin. It passed by those of the host's hops that the potential, corrected by the case's DFT results, put about 0.3 eV or more under their route's top. Hops in which atoms pass from site to site in a ring round the cell were left out. Each relaxed hop was traced from end to end, in steps that move no atom by more than about 1 Å, so a short one may have no points but its ends and its top. No frequencies were calculated. Each energy is a single point on 25 k-points, with a search for lower electronic states, extrapolated from a smearing of 0.15 eV. There the program solves a few k-points and interpolates to the rest, and the search's trials take a coarser mesh. The other methods are such single points on r²SCAN's deciding structures, on 25 k-points, scaled to their own volume of Rh: PBEsol (480 eV, lengths × 0.9943) and RPBE (480 eV, lengths × 1.0142). Lengths, charges and moments are r²SCAN's. A route is a chain of hops that carries Sn on without end, at least partly along the named direction, and its migration barrier is its highest point over that defect's lowest form. A guest and its vacancy or extra atom travel together, within about half the cell's width, so routes on which they part are left out. Each activation energy counts from the lowest state in its own cell, so where the interface binds the mover it can have a higher one than the crystal and still carry more. An activation energy adds the cost of forming that defect from the lowest state of Sn in the same cell, with the host's atoms taken from or given to the perfect crystal.", "known_errors": "In random cases without a gap, a second search, twice as hard and on another potential, changed the easiest direction's value by 0.03 eV on average (2% of the mean value), and by over 0.1 eV in 4 of 32, and the other direction's by 0.02 eV on average (1% of the mean value), and by over 0.1 eV in 3 of 32. In tests, mostly of metals' grain boundaries, a new search in a cell of about twice the area changed the easiest direction's value by 0.15 eV on average (8% of the mean value), and by over 0.1 eV in 7 of 12, and the other direction's by 0.13 eV on average (6% of the mean value), and by over 0.1 eV in 3 of 11. One ordered boundary or interface at 0 K isn't a real one, which is more disordered and has many routes.", "lab_check": "This sort missed its lab check, of activation energies along wires' interfaces. Differences between liners or caps were off by 0.39 eV, or 128% of their measured size. Real liners and caps are often amorphous, and ours are crystals.", "clean_interface": {"method": "r²SCAN", "surface_cells_of_wire_and_partner": [16, 13], "angle_between_their_shortest_lattice_vectors_deg": 13.9, "wire_strain_percent": 0, "partner_principal_strains_percent": [1.5, 1.5], "wire_thickness_A": 13.3, "partner_thickness_A": 10.9, "wire_atoms_in_a_full_layer": 16, "wire_atoms_added_at_the_interface": 0, "wires_outer_layers": [{"atoms": 16, "spacing_from_the_partners_first_layer_A": 2.23}], "pairs_across_the_interface": {"Rh-N": {"shortest_A": 3.6}, "Rh-Ta": {"shortest_A": 2.46, "within_3.74_A": {"pairs_per_nm2": 54.0, "mean_A": 2.97}}}, "work_of_separation_J_m2": 5.8, "work_of_parting_one_layer_within_the_wire_J_m2": 3.48, "found_by": "learned potentials' searches over translations and the number of the wire's atoms, with the lowest forms relaxed in r²SCAN. The orientation and termination were chosen, and the interface was kept sharp."}, "in_the_perfect_crystal": [{"defect": "Sn on a site", "searched": {"PET-MAD": {"starts": 5, "forms": 1}, "r²SCAN": {"forms": 1}}, "forms": [{"form": "A", "Sn": {"neighbours_A": {"Rh": [2.73, 2.73, 2.73, 2.73, 2.73, 2.73, 2.73, 2.73, 2.73, 2.73, 2.73, 2.73]}, "next_atom_beyond_those_A": 3.8, "Voronoi_volume_A3": 14.4, "from_the_nearest_Rh_site_A": 0.0, "Bader_charge_e": 0.91}, "over_the_lowest_form_eV": {"r²SCAN": 0.0}}], "lowest_form_over_the_lowest_state_of_Sn_here_eV": {"r²SCAN": 0.0, "PBEsol": 0.0, "RPBE": 0.0}}, {"defect": "Sn in place of Rh, with one Rh vacancy", "searched": {"PET-MAD": {"starts": 20, "forms": 4, "paths": 9}, "r²SCAN": {"forms": 2, "paths": 2, "further_tops_looked_at": 1}}, "forms": [{"form": "A", "Sn": {"neighbours_A": {"Rh": [2.67, 2.67, 2.67, 2.67, 2.73, 2.73, 2.79, 2.79, 2.79, 2.79, 2.84]}, "next_atom_beyond_those_A": 3.66, "Voronoi_volume_A3": 15.8, "from_the_nearest_Rh_site_A": 0.15, "Bader_charge_e": 0.87}, "emptiest_Rh_site_before_it_was_emptied": {"neighbours_A": {"Rh": [2.69, 2.69, 2.69, 2.69, 2.69, 2.69, 2.69, 2.69, 2.69, 2.69, 2.69, 2.69]}, "next_atom_beyond_those_A": 3.8, "Voronoi_volume_A3": 13.7}, "nearest_atom_to_that_site_now_A": 2.54, "Sn_to_that_A": 2.54, "over_the_lowest_form_eV": {"r²SCAN": 0.0}}, {"form": "B", "Sn": {"neighbours_A": {"Rh": [2.72, 2.72, 2.72, 2.73, 2.73, 2.73, 2.74, 2.74, 2.74, 2.74, 2.75, 2.75]}, "next_atom_beyond_those_A": 3.79, "Voronoi_volume_A3": 14.5, "from_the_nearest_Rh_site_A": 0.01, "Bader_charge_e": 0.9}, "emptiest_Rh_site_before_it_was_emptied": {"neighbours_A": {"Rh": [2.69, 2.69, 2.69, 2.69, 2.69, 2.69, 2.69, 2.69, 2.69, 2.69, 2.69, 2.69]}, "next_atom_beyond_those_A": 3.8, "Voronoi_volume_A3": 13.7}, "nearest_atom_to_that_site_now_A": 2.61, "Sn_to_that_A": 4.64, "over_the_lowest_form_eV": {"r²SCAN": 0.31}}], "lowest_form_over_the_lowest_state_of_Sn_here_eV": {"r²SCAN": 1.5, "PBEsol": 1.69, "RPBE": 1.39}, "main_hops": [{"hop": 1, "between_forms": ["A", "A"], "atoms_that_move_A": [["Sn", 2.4]], "Sn_at_the_top": {"neighbours_A": {"Rh": [2.49, 2.49, 2.49, 2.49]}, "next_atom_beyond_those_A": 2.97, "Voronoi_volume_A3": 17.8, "Bader_charge_e": 0.93}, "top_over_its_two_ends_eV": {"r²SCAN": [0.87, 0.87]}, "top_over_the_lowest_form_eV": {"r²SCAN": 0.87}}, {"hop": 2, "between_forms": ["A", "B"], "atoms_that_move_A": [["Rh", 2.58]], "Rh_at_the_top": {"neighbours_A": {"Rh": [2.45, 2.46, 2.47, 2.48, 2.87, 2.9, 2.93, 2.94]}, "next_atom_beyond_those_A": 3.42, "Voronoi_volume_A3": 17.2, "Bader_charge_e": 0.06}, "top_over_its_two_ends_eV": {"r²SCAN": [1.92, 1.62]}, "top_over_the_lowest_form_eV": {"r²SCAN": 1.92}}], "lowest_route_in_any_direction": {"hops_in_a_repeat": 7, "repeat_A": 2.69, "highest_hop": 2, "migration_barrier_eV": {"r²SCAN": 1.92, "PBEsol": 2.06, "RPBE": 1.77}}}, {"defect": "Sn as an interstitial, or on a site beside an interstitial Rh atom", "not_calculated": "The learned potential put this defect's forms, and any routes that it found, over 1 eV above another's."}], "at_the_interface": [{"defect": "Sn on a site", "searched": {"PET-MAD": {"starts": 28, "forms": 12}, "r²SCAN": {"forms": 4}}, "forms": [{"form": "A", "Sn": {"height_A": -3.27, "neighbours_A": {"Rh": [2.7, 2.72, 2.73, 2.73, 2.74, 2.76, 2.78, 2.79, 2.79, 2.8, 2.81, 2.82]}, "next_atom_beyond_those_A": 3.7, "Voronoi_volume_A3": 14.9, "from_the_nearest_Rh_site_A": 0.07, "Bader_charge_e": 0.8}, "over_the_lowest_form_eV": {"r²SCAN": 0.0}}, {"form": "B", "Sn": {"height_A": -3.33, "neighbours_A": {"Rh": [2.68, 2.72, 2.72, 2.72, 2.73, 2.74, 2.75, 2.77, 2.78, 2.79, 2.81, 2.87]}, "next_atom_beyond_those_A": 3.7, "Voronoi_volume_A3": 14.8, "from_the_nearest_Rh_site_A": 0.06, "Bader_charge_e": 0.83}, "over_the_lowest_form_eV": {"r²SCAN": 0.08}}], "lowest_form_over_the_lowest_state_of_Sn_here_eV": {"r²SCAN": 0.0, "PBEsol": 0.0, "RPBE": 0.0}}, {"defect": "Sn in place of Rh, with one Rh vacancy", "searched": {"PET-MAD": {"starts": 292, "forms": 298, "paths": 773}, "r²SCAN": {"forms": 26, "paths": 23, "further_tops_looked_at": 14}}, "forms": [{"form": "A", "Sn": {"height_A": -3.21, "neighbours_A": {"Rh": [2.65, 2.67, 2.68, 2.71, 2.75, 2.79, 2.81, 2.81, 2.81, 2.83, 2.87]}, "next_atom_beyond_those_A": 3.59, "Voronoi_volume_A3": 16.1, "from_the_nearest_Rh_site_A": 0.19, "Bader_charge_e": 0.81}, "emptiest_Rh_site_before_it_was_emptied": {"height_A": -1.27, "neighbours_A": {"Ta": [2.46], "Rh": [2.62, 2.63, 2.64, 2.66, 2.66, 2.68, 2.7, 2.71, 2.72]}, "next_atom_beyond_those_A": 3.44, "Voronoi_volume_A3": 14.2}, "nearest_atom_to_that_site_now_A": 2.31, "Sn_to_that_A": 2.48, "over_the_lowest_form_eV": {"r²SCAN": 0.0}}, {"form": "B", "Sn": {"height_A": -3.22, "neighbours_A": {"Rh": [2.67, 2.68, 2.68, 2.74, 2.74, 2.74, 2.76, 2.81, 2.82, 2.85, 2.85]}, "next_atom_beyond_those_A": 3.62, "Voronoi_volume_A3": 16.1, "from_the_nearest_Rh_site_A": 0.3, "Bader_charge_e": 0.81}, "emptiest_Rh_site_before_it_was_emptied": {"height_A": -1.27, "neighbours_A": {"Ta": [2.46], "Rh": [2.62, 2.63, 2.64, 2.66, 2.66, 2.68, 2.7, 2.71, 2.72]}, "next_atom_beyond_those_A": 3.44, "Voronoi_volume_A3": 14.2}, "nearest_atom_to_that_site_now_A": 2.3, "Sn_to_that_A": 2.35, "over_the_lowest_form_eV": {"r²SCAN": 0.11}}, {"form": "C", "Sn": {"height_A": -3.17, "neighbours_A": {"Rh": [2.67, 2.69, 2.71, 2.74, 2.76, 2.76, 2.76, 2.79, 2.85, 2.86, 2.87]}, "next_atom_beyond_those_A": 3.66, "Voronoi_volume_A3": 16.2, "from_the_nearest_Rh_site_A": 0.24, "Bader_charge_e": 0.8}, "emptiest_Rh_site_before_it_was_emptied": {"height_A": -1.13, "neighbours_A": {"Ta": [2.48, 3.06, 3.14], "Rh": [2.61, 2.62, 2.69, 2.7, 2.71, 2.75, 2.76, 2.77, 2.8]}, "next_atom_beyond_those_A": 3.75, "Voronoi_volume_A3": 14.5}, "nearest_atom_to_that_site_now_A": 1.93, "Sn_to_that_A": 2.47, "over_the_lowest_form_eV": {"r²SCAN": 0.27}}, {"form": "D", "Sn": {"height_A": -3.37, "neighbours_A": {"Rh": [2.63, 2.69, 2.7, 2.71, 2.72, 2.73, 2.77, 2.77, 2.78, 2.8, 2.92]}, "next_atom_beyond_those_A": 3.72, "Voronoi_volume_A3": 15.6, "from_the_nearest_Rh_site_A": 0.06, "Bader_charge_e": 0.8}, "emptiest_Rh_site_before_it_was_emptied": {"height_A": -3.44, "neighbours_A": {"Rh": [2.63, 2.63, 2.66, 2.67, 2.68, 2.68, 2.69, 2.7, 2.71, 2.71, 2.73, 2.76]}, "next_atom_beyond_those_A": 3.74, "Voronoi_volume_A3": 13.7}, "nearest_atom_to_that_site_now_A": 2.51, "Sn_to_that_A": 2.71, "over_the_lowest_form_eV": {"r²SCAN": 0.3}}, {"form": "E", "Sn": {"height_A": -3.33, "neighbours_A": {"Rh": [2.69, 2.69, 2.7, 2.7, 2.77, 2.77, 2.77, 2.78, 2.78, 2.83, 2.95]}, "next_atom_beyond_those_A": 3.7, "Voronoi_volume_A3": 16.3, "from_the_nearest_Rh_site_A": 0.14, "Bader_charge_e": 0.79}, "emptiest_Rh_site_before_it_was_emptied": {"height_A": -3.36, "neighbours_A": {"Rh": [2.66, 2.67, 2.67, 2.67, 2.68, 2.68, 2.71, 2.71, 2.74, 2.75, 2.75, 2.77]}, "next_atom_beyond_those_A": 3.66, "Voronoi_volume_A3": 14.0}, "nearest_atom_to_that_site_now_A": 2.55, "Sn_to_that_A": 2.55, "over_the_lowest_form_eV": {"r²SCAN": 0.4}}, {"form": "F", "Sn": {"height_A": -3.46, "neighbours_A": {"Rh": [2.61, 2.66, 2.69, 2.7, 2.7, 2.74, 2.76, 2.76, 2.78, 2.78, 2.8]}, "next_atom_beyond_those_A": 3.73, "Voronoi_volume_A3": 15.2, "from_the_nearest_Rh_site_A": 0.11, "Bader_charge_e": 0.82}, "emptiest_Rh_site_before_it_was_emptied": {"height_A": -3.39, "neighbours_A": {"Rh": [2.64, 2.66, 2.66, 2.67, 2.67, 2.67, 2.7, 2.7, 2.73, 2.73, 2.73, 2.82]}, "next_atom_beyond_those_A": 3.74, "Voronoi_volume_A3": 13.9}, "nearest_atom_to_that_site_now_A": 2.45, "Sn_to_that_A": 2.62, "over_the_lowest_form_eV": {"r²SCAN": 0.66}}], "lowest_form_over_the_lowest_state_of_Sn_here_eV": {"r²SCAN": 1.13, "PBEsol": 1.19, "RPBE": 1.1}, "main_hops": [{"hop": 1, "between_forms": ["D", "F"], "atoms_that_move_A": [["Sn", 2.6]], "Sn_at_the_top": {"height_A": -3.33, "neighbours_A": {"Rh": [2.51, 2.52, 2.53, 2.53]}, "next_atom_beyond_those_A": 2.94, "Voronoi_volume_A3": 18.1, "Bader_charge_e": 0.86}, "top_over_its_two_ends_eV": {"r²SCAN": [1.3, 0.94]}, "top_over_the_lowest_form_eV": {"r²SCAN": 1.6}}, {"hop": 2, "between_forms": ["C", "E"], "atoms_that_move_A": [["Rh", 2.93], ["Rh", 0.85]], "Rh_at_the_top": {"height_A": -2.19, "neighbours_A": {"Rh": [2.49, 2.5, 2.57, 2.63, 2.8, 2.94, 2.94], "Sn": [2.51], "Ta": [3.16]}, "next_atom_beyond_those_A": 3.51, "Voronoi_volume_A3": 16.9, "Bader_charge_e": -0.18}, "top_over_its_two_ends_eV": {"r²SCAN": [1.54, 1.42]}, "top_over_the_lowest_form_eV": {"r²SCAN": 1.81}}, {"hop": 3, "between_forms": ["one that isn't listed", "one that isn't listed"], "atoms_that_move_A": [["Rh", 2.48]], "Rh_at_the_top": {"height_A": -2.34, "neighbours_A": {"Rh": [2.49, 2.51, 2.53, 2.56]}, "next_atom_beyond_those_A": 2.88, "Voronoi_volume_A3": 17.2, "Bader_charge_e": -0.01}, "top_over_the_lowest_form_eV": {"r²SCAN": 1.82}}, {"hop": 4, "between_forms": ["one that isn't listed", "one that isn't listed"], "atoms_that_move_A": [["Rh", 2.62]], "Rh_at_the_top": {"height_A": -2.28, "neighbours_A": {"Rh": [2.52, 2.55, 2.56], "Sn": [2.55]}, "next_atom_beyond_those_A": 2.89, "Voronoi_volume_A3": 17.4, "Bader_charge_e": -0.12}, "top_over_the_lowest_form_eV": {"r²SCAN": 1.83}}], "lowest_route_along_[-101]": {"hops_in_a_repeat": 30, "repeat_A": {"[-101]": 5.38, "[1-21]": 9.31}, "highest_hop": 4, "migration_barrier_eV": {"r²SCAN": 1.83, "PBEsol": 2.03, "RPBE": 1.64}}, "lowest_route_along_[1-21]": {"hops_in_a_repeat": 30, "repeat_A": {"[-101]": 5.38, "[1-21]": 9.31}, "highest_hop": 4, "migration_barrier_eV": {"r²SCAN": 1.83, "PBEsol": 2.03, "RPBE": 1.64}}}, {"defect": "Sn as an interstitial, or on a site beside an interstitial Rh atom", "not_calculated": "The learned potential put this defect's forms, and any routes that it found, over 1 eV above another's."}], "result": {"in the perfect crystal": {"carried_in_r²SCAN_by": "Sn in place of Rh, with one Rh vacancy", "activation_energy_eV": {"r²SCAN": 3.42, "PBEsol": 3.75, "RPBE": 3.17}}, "along [-101]": {"carried_in_r²SCAN_by": "Sn in place of Rh, with one Rh vacancy", "activation_energy_eV": {"r²SCAN": 2.95, "PBEsol": 3.22, "RPBE": 2.73}}, "along [1-21]": {"carried_in_r²SCAN_by": "Sn in place of Rh, with one Rh vacancy", "activation_energy_eV": {"r²SCAN": 2.95, "PBEsol": 3.22, "RPBE": 2.73}}, "segregation_energy_eV_negative_if_bound": {"r²SCAN": -0.25, "PBEsol": -0.28, "RPBE": -0.28}, "easiest_top_over_the_lowest_state_in_the_perfect_crystal_eV": {"r²SCAN": 2.7, "PBEsol": 2.95, "RPBE": 2.45}, "easiest_direction_less_the_perfect_crystal_eV": {"r²SCAN": -0.47, "PBEsol": -0.53, "RPBE": -0.43}, "agreement": "The methods agree on the sign. In r²SCAN, PBEsol and RPBE the activation energy is lower along the interface. They span 0.10 eV, or 19% of the largest.", "with_the_segregation_energy_counted": {"about": "That difference plus the segregation energy is the change in the activation energy of the flux of Sn, while it's dilute and in equilibrium with the perfect crystal. A strongly bound one soon fills its sites, and then gains less.", "easiest_direction_less_the_perfect_crystal_eV": {"r²SCAN": -0.72, "PBEsol": -0.81, "RPBE": -0.72}, "agreement": "The methods agree on the sign. In r²SCAN, PBEsol and RPBE that flux has a lower activation energy along the interface. They span 0.09 eV, or 11% of the largest."}, "log10_rates": {"about": "The common logarithm of (kT/h) exp(−E/kT), per second, with that activation energy as E. The prefactor is assumed, and entropies and correlation are left out, so it may be off by a few powers of ten.", "at_100_C": {"easiest direction": {"r²SCAN": -27.0, "PBEsol": -30.6, "RPBE": -24.0, "spread": 6.6}, "perfect crystal": {"r²SCAN": -33.3, "PBEsol": -37.8, "RPBE": -29.9, "spread": 7.9}}, "at_400_C": {"easiest direction": {"r²SCAN": -8.9, "PBEsol": -11.0, "RPBE": -7.3, "spread": 3.7}, "perfect crystal": {"r²SCAN": -12.5, "PBEsol": -14.9, "RPBE": -10.6, "spread": 4.3}}}}, "structures": {"of": "Sn in place of Rh, with one Rh vacancy, at the interface, relaxed in r²SCAN", "cell_A": [[10.7495, 0.0, 0.0], [-5.3747, 9.3093, 0.0], [-5.3747, 3.1031, 24.1894]], "interface_at_z_A": 12.09, "symbols": "N N N N N N N N N N N N N Ta Ta Ta Ta Ta Ta Ta Ta Ta Ta Ta Ta Ta Rh Rh Rh Rh Rh Rh Rh Rh Rh Rh Rh Rh Rh Rh Rh Rh Ta Ta Ta Ta Ta Ta Ta Ta Ta Ta Ta Ta Ta N N N N N N N N N N N N N Ta Ta Ta Ta Ta Ta Ta Ta Ta Ta Ta Ta Ta N N N N N N N N N N N N N Ta Ta Ta Ta Ta Ta Ta Ta Ta Ta Ta Ta Ta Rh Rh Rh Rh Rh Rh Rh Rh Rh Rh Rh Rh Rh Rh Rh Rh Rh Rh Rh Rh Rh Rh Rh Rh Rh Rh Rh Rh Rh Rh Rh Rh Rh Rh Rh Rh Rh Rh Rh Rh Rh Rh Rh Rh Rh Rh Rh Rh Rh Rh Rh Rh Rh Rh Rh Rh Rh Rh Rh Rh Rh Rh Rh Rh Rh Rh Rh Rh Rh Rh Rh Rh Rh Rh Rh Rh Rh Rh Sn", "lowest_form_A": [[-4.19, 4.28, 20.4], [-6.25, 6.43, 20.37], [3.67, 3.55, 20.37], [2.47, 8.57, 20.37], [1.62, 5.72, 20.35], [0.8, 2.88, 20.37], [0.4, 10.71, 20.4], [-0.43, 7.85, 20.37], [-1.28, 5.03, 20.37], [-7.46, 11.48, 20.4], [-2.5, 10.01, 20.39], [-3.35, 7.15, 20.39], [-5.4, 9.31, 20.39], [-2.53, 3.9, 21.87], [-4.65, 5.93, 21.86], [5.28, 3.03, 21.87], [-6.62, 8.07, 21.86], [3.23, 5.2, 21.83], [-2.97, 11.68, 21.86], [-8.63, 10.22, 21.87], [1.27, 7.37, 21.83], [0.37, 4.59, 21.83], [-5.81, 11.04, 21.86], [-0.8, 9.49, 21.86], [-1.66, 6.72, 21.86], [-3.75, 8.82, 21.84], [0.38, 0.38, 0.05], [-6.38, 5.85, 24.04], [-7.96, 8.1, 24.03], [-3.88, 7.31, 0.05], [3.0, 0.16, 0.05], [-3.61, 5.72, 24.09], [-5.05, 8.05, 24.04], [-6.5, 10.25, 24.09], [0.36, 3.27, 24.04], [-1.03, 5.54, 24.03], [-2.44, 8.08, 24.04], [-3.77, 10.33, 24.04], [3.1, 3.51, 24.03], [1.62, 5.72, 23.97], [0.14, 8.04, 24.04], [-1.14, 10.49, 24.09], [-2.57, 3.89, 13.2], [-4.65, 5.95, 13.21], [5.23, 3.05, 13.22], [-6.63, 8.11, 13.22], [3.23, 5.21, 13.25], [2.37, 2.38, 13.22], [2.04, 10.28, 13.06], [1.28, 7.38, 13.25], [0.36, 4.59, 13.25], [-0.49, 1.75, 13.19], [-0.84, 9.49, 13.23], [-1.67, 6.71, 13.2], [-3.77, 8.83, 13.21], [-4.22, 4.29, 14.67], [4.48, 6.44, 14.7], [3.64, 3.57, 14.71], [2.45, 8.61, 14.66], [1.61, 5.73, 14.73], [0.77, 2.88, 14.7], [0.36, 10.72, 14.65], [-0.44, 7.86, 14.7], [-1.3, 5.03, 14.7], [-2.14, 2.16, 14.62], [-2.53, 10.02, 14.68], [-3.36, 7.16, 14.67], [-5.42, 9.33, 14.67], [-2.54, 3.82, 16.08], [-4.6, 5.96, 16.09], [5.32, 3.09, 16.09], [-6.66, 8.12, 16.09], [3.26, 5.25, 16.11], [2.43, 2.38, 16.1], [2.02, 10.27, 16.05], [1.2, 7.4, 16.1], [0.36, 4.54, 16.11], [-5.84, 10.99, 16.08], [-0.87, 9.54, 16.1], [-1.7, 6.68, 16.1], [-3.77, 8.83, 16.09], [-4.18, 4.29, 17.53], [-6.24, 6.44, 17.53], [3.68, 3.56, 17.54], [2.44, 8.6, 17.52], [1.61, 5.72, 17.54], [0.78, 2.86, 17.53], [0.38, 10.73, 17.53], [-0.46, 7.87, 17.53], [-1.3, 5.01, 17.53], [-7.49, 11.46, 17.52], [-2.52, 10.02, 17.53], [-3.36, 7.16, 17.53], [-5.42, 9.31, 17.53], [-2.53, 3.82, 18.97], [-4.59, 5.96, 18.97], [5.34, 3.08, 18.98], [-6.65, 8.11, 18.97], [3.27, 5.24, 18.96], [-2.93, 11.68, 18.97], [-8.71, 10.26, 18.97], [1.21, 7.39, 18.96], [0.37, 4.53, 18.96], [-5.82, 10.98, 18.97], [-0.86, 9.53, 18.97], [-1.7, 6.68, 18.97], [-3.76, 8.82, 18.97], [-3.73, 8.81, 2.24], [0.31, 1.88, 2.18], [-1.08, 4.18, 2.14], [-2.44, 6.47, 2.17], [-1.0, 8.77, 2.18], [3.03, 1.78, 2.17], [1.66, 4.16, 2.13], [0.29, 6.47, 2.13], [1.69, 8.83, 2.14], [5.71, 1.8, 2.13], [4.33, 4.11, 2.14], [2.99, 6.49, 2.13], [4.36, 8.86, 2.17], [8.37, 1.87, 2.13], [6.99, 4.14, 2.14], [5.63, 6.46, 2.18], [-2.36, 8.02, 4.38], [1.67, 1.06, 4.38], [0.32, 3.4, 4.35], [-1.02, 5.71, 4.35], [0.34, 8.01, 4.34], [4.35, 1.04, 4.34], [3.0, 3.37, 4.35], [1.66, 5.69, 4.32], [3.01, 8.02, 4.34], [7.05, 1.04, 4.32], [5.68, 3.36, 4.33], [4.33, 5.69, 4.34], [-5.07, 8.02, 4.38], [-1.01, 1.07, 4.33], [-2.37, 3.39, 4.33], [-3.73, 5.7, 4.35], [-0.99, 7.26, 6.56], [-2.36, 9.59, 6.54], [1.66, 2.61, 6.56], [0.34, 4.93, 6.56], [1.68, 7.24, 6.55], [0.32, 9.59, 6.51], [4.36, 2.6, 6.53], [3.01, 4.92, 6.56], [4.35, 7.22, 6.55], [3.02, 9.56, 6.49], [7.05, 2.59, 6.5], [5.71, 4.91, 6.53], [-3.69, 7.25, 6.54], [-5.05, 9.58, 6.53], [-1.01, 2.59, 6.51], [-2.33, 4.93, 6.53], [0.31, 6.44, 8.78], [-1.07, 8.84, 8.76], [3.01, 1.83, 8.74], [1.69, 4.14, 8.78], [3.05, 6.44, 8.77], [5.7, 1.88, 8.71], [4.4, 4.17, 8.75], [-4.99, 6.46, 8.74], [4.41, 8.75, 8.72], [8.42, 1.8, 8.66], [-3.63, 4.13, 8.69], [-2.33, 6.48, 8.73], [-3.7, 8.79, 8.73], [0.32, 1.77, 8.74], [-0.98, 4.1, 8.73], [1.66, 5.68, 11.13], [0.16, 7.93, 11.1], [-0.96, 10.46, 10.98], [3.14, 3.46, 11.04], [4.42, 5.72, 11.02], [2.87, 8.0, 11.06], [5.85, 3.38, 10.88], [-3.56, 5.65, 10.98], [-5.04, 7.97, 11.04], [-6.5, 10.2, 10.94], [-2.29, 3.18, 10.87], [-0.97, 5.5, 11.04], [-2.38, 8.06, 11.01], [-3.71, 10.32, 11.01], [0.43, 3.26, 11.04], [1.63, 8.85, 8.89]], "top_of_the_easiest_route_A": [[-4.19, 4.28, 20.4], [-6.25, 6.43, 20.37], [3.67, 3.55, 20.37], [2.47, 8.57, 20.37], [1.62, 5.72, 20.35], [0.8, 2.88, 20.37], [0.4, 10.71, 20.4], [-0.43, 7.85, 20.37], [-1.28, 5.03, 20.37], [-7.46, 11.48, 20.4], [-2.5, 10.01, 20.39], [-3.35, 7.15, 20.39], [-5.4, 9.31, 20.39], [-2.53, 3.9, 21.87], [-4.65, 5.93, 21.86], [5.28, 3.03, 21.87], [-6.62, 8.07, 21.86], [3.23, 5.2, 21.83], [-2.97, 11.68, 21.86], [-8.63, 10.22, 21.87], [1.27, 7.37, 21.83], [0.37, 4.59, 21.83], [-5.81, 11.04, 21.86], [-0.8, 9.49, 21.86], [-1.66, 6.72, 21.86], [-3.75, 8.82, 21.84], [0.38, 0.38, 0.05], [-6.38, 5.85, 24.04], [-7.96, 8.1, 24.03], [-3.88, 7.31, 0.05], [3.0, 0.16, 0.05], [-3.61, 5.72, 24.09], [-5.05, 8.05, 24.04], [-6.5, 10.25, 24.09], [0.36, 3.27, 24.04], [-1.03, 5.54, 24.03], [-2.44, 8.08, 24.04], [-3.77, 10.33, 24.04], [3.1, 3.51, 24.03], [1.62, 5.72, 23.97], [0.14, 8.04, 24.04], [-1.14, 10.49, 24.09], [-2.5, 3.91, 13.21], [-4.66, 5.94, 13.21], [5.3, 3.03, 13.19], [-6.64, 8.09, 13.2], [3.23, 5.23, 13.27], [2.4, 2.37, 13.23], [2.11, 10.27, 13.17], [1.26, 7.39, 13.26], [0.36, 4.59, 13.25], [-0.46, 1.73, 13.22], [-0.83, 9.52, 13.13], [-1.67, 6.73, 13.21], [-3.76, 8.8, 13.24], [-4.19, 4.29, 14.66], [4.49, 6.44, 14.71], [3.68, 3.56, 14.7], [2.46, 8.61, 14.69], [1.61, 5.74, 14.73], [0.8, 2.88, 14.7], [0.4, 10.72, 14.65], [-0.44, 7.9, 14.68], [-1.27, 5.04, 14.7], [-2.09, 2.18, 14.67], [-2.52, 10.01, 14.68], [-3.35, 7.15, 14.68], [-5.42, 9.32, 14.67], [-2.52, 3.83, 16.09], [-4.59, 5.96, 16.1], [5.34, 3.09, 16.09], [-6.65, 8.12, 16.1], [3.27, 5.25, 16.11], [2.45, 2.38, 16.1], [2.04, 10.27, 16.08], [1.21, 7.41, 16.11], [0.38, 4.54, 16.11], [-5.82, 10.99, 16.1], [-0.86, 9.55, 16.07], [-1.69, 6.69, 16.1], [-3.76, 8.83, 16.1], [-4.17, 4.29, 17.53], [-6.23, 6.44, 17.54], [3.69, 3.56, 17.54], [2.45, 8.6, 17.53], [1.62, 5.73, 17.54], [0.79, 2.86, 17.54], [0.38, 10.73, 17.53], [-0.45, 7.88, 17.53], [-1.28, 5.01, 17.54], [-7.48, 11.46, 17.53], [-2.51, 10.02, 17.53], [-3.35, 7.16, 17.53], [-5.41, 9.31, 17.53], [-2.52, 3.82, 18.98], [-4.59, 5.96, 18.97], [5.34, 3.09, 18.98], [-6.64, 8.11, 18.97], [3.27, 5.24, 18.97], [-2.92, 11.68, 18.97], [-8.71, 10.26, 18.98], [1.21, 7.4, 18.96], [0.38, 4.53, 18.96], [-5.82, 10.98, 18.97], [-0.85, 9.54, 18.97], [-1.69, 6.68, 18.97], [-3.75, 8.82, 18.97], [-3.75, 8.81, 2.24], [0.3, 1.88, 2.18], [-1.08, 4.18, 2.13], [-2.46, 6.48, 2.18], [-1.01, 8.77, 2.17], [3.01, 1.79, 2.17], [1.65, 4.16, 2.12], [0.28, 6.47, 2.12], [1.67, 8.83, 2.13], [5.69, 1.81, 2.12], [4.31, 4.11, 2.13], [2.97, 6.49, 2.13], [4.34, 8.86, 2.17], [8.36, 1.86, 2.13], [6.97, 4.14, 2.14], [5.6, 6.46, 2.18], [-2.4, 8.02, 4.37], [1.62, 1.06, 4.36], [0.3, 3.39, 4.35], [-1.06, 5.69, 4.31], [0.3, 8.01, 4.32], [4.33, 1.03, 4.34], [2.96, 3.37, 4.35], [1.62, 5.7, 4.33], [2.98, 8.02, 4.34], [7.03, 1.05, 4.29], [5.65, 3.37, 4.32], [4.29, 5.69, 4.34], [-5.1, 8.02, 4.38], [-1.05, 1.06, 4.34], [-2.39, 3.39, 4.32], [-3.77, 5.7, 4.35], [-1.03, 7.21, 6.48], [-2.41, 9.6, 6.52], [1.65, 2.58, 6.58], [0.29, 4.9, 6.55], [1.62, 7.24, 6.56], [0.31, 9.6, 6.47], [4.3, 2.59, 6.53], [2.95, 4.91, 6.56], [4.31, 7.22, 6.55], [2.98, 9.55, 6.5], [7.03, 2.6, 6.46], [5.66, 4.92, 6.52], [-3.73, 7.25, 6.55], [-5.08, 9.57, 6.54], [-1.04, 2.58, 6.51], [-2.37, 4.92, 6.51], [0.31, 6.36, 8.78], [1.66, 4.05, 8.79], [2.95, 6.48, 8.78], [1.65, 8.81, 8.73], [5.78, 1.92, 8.62], [4.26, 4.13, 8.7], [-5.05, 6.47, 8.75], [4.34, 8.76, 8.72], [8.4, 1.76, 8.65], [-3.69, 4.16, 8.67], [-2.39, 6.43, 8.71], [-3.74, 8.83, 8.75], [0.3, 1.78, 8.73], [-1.05, 4.07, 8.74], [1.56, 5.74, 11.14], [0.02, 7.84, 11.1], [-1.83, 10.88, 9.81], [2.98, 3.62, 11.17], [4.25, 5.94, 11.06], [2.62, 8.17, 11.09], [0.74, 10.34, 11.1], [5.58, 3.57, 10.78], [-3.66, 5.69, 10.97], [-5.09, 8.03, 11.02], [-6.6, 10.22, 10.96], [-2.59, 3.12, 10.89], [-1.1, 5.46, 11.05], [-2.48, 8.18, 11.02], [-3.94, 10.35, 11.14], [0.25, 3.29, 10.99], [-1.0, 8.75, 8.69]]}, "run_times": ["search for forms and paths on the learned potential PET-MAD, 19 runs (107 to 187 atoms): 2 to 3,283 s each on 8 vCPUs (AMD EPYC, Intel Xeon).", "search for forms and paths on the learned potential PET-MAD, 2 runs (186 to 188 atoms): 5,970 to 12,688 s each on 16 vCPUs (AMD EPYC).", "force constants on the learned potential PET-MAD, from which DFT's optimiser starts, 21 runs (186 to 187 atoms): 81 to 322 s each on 8 vCPUs (AMD EPYC, Intel Xeon).", "r²SCAN relaxations of forms, paths and saddles in the DFT code, 24 runs (186 to 187 atoms): 16 to 161 s each on one H100.", "r²SCAN single point, with a search for lower electronic states, in the DFT code, 18 runs (107 to 187 atoms): 36 to 117 s each on one H100.", "PBEsol stresses of the perfect crystal, for its lattice, in the DFT code (1 atoms): 6 s on 16 vCPUs (AMD EPYC).", "PBEsol single point, with a search for lower electronic states, in the DFT code, 7 runs (107 to 187 atoms): 22 to 51 s each on one H100.", "RPBE stresses of the perfect crystal, for its lattice, in the DFT code (1 atoms): 5 s on 16 vCPUs (AMD EPYC).", "RPBE single point, with a search for lower electronic states, in the DFT code, 7 runs (107 to 187 atoms): 26 to 56 s each on one H100.", "r²SCAN single point, with a search for lower electronic states, in the DFT code (187 atoms): 94 s on one H200.", "PBEsol single point, with a search for lower electronic states, in the DFT code, 2 runs (108 to 187 atoms): 21 to 45 s each on one H200.", "RPBE single point, with a search for lower electronic states, in the DFT code, 2 runs (108 to 187 atoms): 22 to 50 s each on one H200.", "r²SCAN relaxations of forms, paths and saddles in the DFT code, 5 runs (107 to 108 atoms): 280 to 812 s each on 8 vCPUs (AMD EPYC 9755, Intel Xeon, Intel Xeon 6975P-C)."]}